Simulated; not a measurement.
{"formula": "Ag2In2GeSe6", "space_group": "Cc", "property": "a U for most anions' p and metals' d shells, and the gap", "method": {"name": "ACBN0, starting from the crystal as relaxed in r²SCAN+rVV10", "program": "Octopus 16.4; Quantum ESPRESSO 7.5", "run_in": "PBEsol+U by ACBN0", "as_run": ["Octopus calculated a U, less its J, for each shell below, from its own orbitals and occupations by ACBN0, self-consistently in PBEsol, without spin or spin–orbit coupling and with no atom moved."], "by_quantity": ["band gap: PBEsol with ACBN0's U's"], "in_general": "ACBN0 gives most anions' p shells and most metals' filled or filling d shells a U, from their Hartree–Fock energy, self-consistently in PBEsol without spin–orbit coupling. Its orbitals aren't orthogonalised, which can change gaps by 1 eV. A magnet starts from its ground state's order, and its orbitals' states aren't searched. On 67 crystals, four magnetic, our tests missed measured gaps by 0.5 eV on average, and by up to 2.4. Octopus calculates the U's and the bands, and Quantum ESPRESSO checks the gap with the same U's. Our own scripts read the gaps from them."}, "notes": ["Octopus calculated a U, less its J, for each shell below, from its own orbitals and occupations by ACBN0, self-consistently in PBEsol, without spin or spin–orbit coupling and with no atom moved.", "The band edges were sought on the k-mesh, and at the ground state's own edges and nearest valleys."], "values": {"band_gap_by_ACBN0_in_eV": 0.98, "mean_U_of_the_most_electronegative_anion's_p_shell_by_ACBN0_in_eV": 2.6}, "structure": {"cell": {"a": 12.758, "b": 7.512, "c": 12.707, "beta": 109.69}, "sites": [["Ag", "4a", 0, 0.0906, 0], ["Ag", "4a", 0.2044, 0.2883, 0.6659], ["In", "4a", 0.0231, 0.4051, 0.3102], ["In", "4a", 0.3406, 0.0632, 0.0084], ["Ge", "4a", 0.2747, 0.2364, 0.2502], ["Se", "4a", 0.0135, 0.2612, 0.4942], ["Se", "4a", 0.1953, 0.0082, 0.8072], ["Se", "4a", 0.1967, 0.2666, 0.0567], ["Se", "4a", 0.2305, 0.4863, 0.3374], ["Se", "4a", 0.3941, 0.2347, 0.6217], ["Se", "4a", 0.4674, 0.2455, 0.2949]], "relaxed_in": "r²SCAN+rVV10", "starting_structure": "a measured one from the Crystallography Open Database"}, "notes_on_the_results": {"notes": ["Hubbard U: Ag1 4d 5.51, Ag2 4d 5.60, Ge 3d 20.73, In1 4d 16.01, In2 4d 16.01, Se1 4p 2.63, Se2 4p 2.57, Se3 4p 2.51, Se4 4p 2.57, Se5 4p 2.63 and Se6 4p 2.49 eV. No other shell gets one. A state counts towards a U by its share on that shell, so the U is smaller, often by half, where the shell's band mixes with another.", "Band gap: those U's give 0.98 eV (Quantum ESPRESSO, which checks it, gives 0.99 eV). It is direct. In plain PBEsol, on the same structure, the gap is 0.31 eV."]}, "run_times": {"this_calculation": ["Octopus, PBEsol ACBN0 self-consistent DFT+U ground state with a second run without U (22 atoms, 2×2×2 k-mesh, 44×44×76 real-space grid): 2.9 h on 32 vCPUs (Intel Xeon)."]}}